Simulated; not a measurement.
{"formula": "BaZrWO6", "space_group": "P-31c", "property": "Seebeck coefficient against doping and temperature", "of": {"carriers": "holes"}, "method": {"name": "Boltzmann equation at a constant relaxation time, on r²SCAN's bands with spin–orbit coupling", "program": "The DFT code and BoltzTraP2 26.3.1", "known_error": "In our only tests with gaps over 1 eV in r²SCAN, on three oxides and TiCoSb, whose gaps reach 2.2 eV, it fell short of all 14 measured coefficients, typically by a third. Our checks add no k-points between the lines that a note describes, so a value can occasionally be off by several times what they show, above all where many bands cross near an edge, as in a supercell."}, "notes": ["Each mass is that of one parabolic band with as many holes and the same conductivity or Seebeck coefficient.", "The values without an axis are for grains of all orientations side by side.", "While one sign of carrier conducts, the coefficient depends on how the relaxation time changes with energy, and not on its length. The second set of values has scattering in proportion to the density of states, which in doped crystals missed measurements by more, nearly always falling short, and sometimes had the wrong sign.", "Doping only moves the Fermi level in the static crystal's bands, which is crude at 10²¹ per cm³. Phonon drag and polarons are left out, and whether the crystal can be so doped or so heated isn't calculated.", "The remaining notes are on the crystal's structure and ground state.", "In a wide-gap oxide of Ti, V, Nb, Ta, Mo or W, the gap in r²SCAN is typically 0 to 15% below the measured edge of absorption, by our tests."], "caution": "Some of these results are doubtful; see the notes after them.", "structure": {"cell": {"a": 5.416, "c": 11.268}, "sites": [["Ba", "2b", 0, 0, 0], ["Zr", "2c", "1/3", "2/3", 0.25], ["W", "2d", "2/3", "1/3", 0.25], ["O", "12i", 0.0226, 0.4018, 0.6517]], "relaxed_in": "r²SCAN", "starting_structure": "a calculated one from the Alexandria database"}, "values": {"net_doping_per_cm3": [1e+18, 1e+19, 1e+20, 1e+21], "seebeck_coefficient_microvolt_per_K": {"300 K": [529, 333, 161, 90], "600 K": [678, 481, 292, 141], "900 K": [760, 562, 366, 185]}, "seebeck_coefficient_with_scattering_by_density_of_states_microvolt_per_K": {"300 K": [466, 271, 95, -47], "600 K": [579, 381, 188, 19], "900 K": [657, 459, 262, 76]}, "seebeck_coefficient_by_axis_microvolt_per_K": {"a": {"300 K": [530, 335, 161, 82], "600 K": [673, 475, 285, 132], "900 K": [753, 555, 359, 178]}, "c": {"300 K": [525, 330, 162, null], "600 K": [null, null, null, null], "900 K": [null, null, null, null]}}, "conductivity_over_relaxation_time_1e18_per_ohm_m_s": {"300 K": [0.021, 0.21, 1.9, 11], "600 K": [0.012, 0.12, 1.1, 7.8], "900 K": [0.007, 0.069, 0.68, 5.5]}, "conductivity_over_relaxation_time_by_axis_1e18_per_ohm_m_s": {"a": {"300 K": [0.022, 0.22, 2.1, 12], "600 K": [0.013, 0.13, 1.2, 8.1], "900 K": [0.0072, 0.072, 0.7, 5.5]}, "c": {"300 K": [0.017, 0.17, 1.6, null], "600 K": [null, null, null, null], "900 K": [null, null, null, null]}}, "fermi_level_below_the_valence_band_top_eV": {"300 K": [-0.09, -0.03, 0.05, 0.16], "600 K": [-0.27, -0.15, -0.03, 0.11], "900 K": [-0.5, -0.32, -0.14, 0.05]}, "conductivity_mass_in_electron_masses": {"300 K": [1.4, 1.4, 1.5, 2.5], "600 K": [2.3, 2.3, 2.5, 3.6], "900 K": [4.0, 4.1, 4.2, 5.2]}, "seebeck_mass_in_electron_masses": {"300 K": [1.3, 1.3, 1.5, 3.2], "600 K": [2.1, 2.1, 2.2, 2.8], "900 K": [2.6, 2.6, 2.7, 2.8]}, "highest_power_factor_over_relaxation_time_1e10_W_per_m_K2_s": {"300 K": 9.0, "600 K": 16, "900 K": 19}, "doping_at_that_power_factor_per_cm3": {"300 K": 1e+21, "600 K": 8e+20, "900 K": 1e+21}, "seebeck_coefficient_at_that_power_factor_microvolt_per_K": {"300 K": 90, "600 K": 152, "900 K": 185}, "with_a_coefficient_of_at_least_100_microvolt_per_K": {"highest_power_factor_over_relaxation_time_1e10_W_per_m_K2_s": {"300 K": null}, "doping_at_that_power_factor_per_cm3": {"300 K": null}, "seebeck_coefficient_at_that_power_factor_microvolt_per_K": {"300 K": null}}, "gap_of_these_bands_eV": 3.76}, "ground_state": {"method": "r²SCAN", "program": "dft", "energy_above_hull_meV_per_atom": 91, "magnetic_order": "none"}, "notes_on_the_results": {"notes": ["The bands have a gap of 3.76 eV, against a gap of 3.84 eV without spin–orbit coupling.", "Within 0.3 eV of their top, the valence bands have maxima at Γ (one valley), at M (3 valleys, 0.15 eV lower), at a point near k = (0.67, −0.33, 0.39) (2 valleys, 0.20 eV lower) and at Γ (one valley, 0.30 eV lower). Here k is in the reciprocal axes of the conventional cell. Valleys with a barrier of under 15 meV between them count as one. Where two bands cross, the interpolation can make the crossing look like a valley.", "The sums count the calculated bands' states within 1.2 eV of the band edges, with BoltzTraP2's limit on the Fermi function's argument (fd._FD_XMAX) set to 60. For the second set, our script finds the mean squared velocity at each energy in bins of 0.005 meV, on up to eight randomly shifted k-meshes.", "BoltzTraP2 interpolated the bands from 109 k-points that symmetry leaves distinct, and misses further points near the edges by about 2 meV. The crystal's lattice planes lie up to 11.3 Å apart, so each k-point near a band edge was put on a line of 16 across the zone, at right angles to those planes. As a check, the sums were repeated with lines of half as many, and with a Fourier series that is smoother from one line to the next, each time with other random shifts. That changes the given tables of Seebeck coefficients and conductivities by 5% or less, with a coefficient's size taken as at least 86 μV/K and at most 500. Any that it changes by over 5%, or doesn't give, is null, as is an axis's coefficient wherever its conductivity is. So is any mass or power factor that rests on one, or itself changes by over 10%, or whose best doping isn't settled.", "The highest power factor is sought among the dopings of 10¹⁷ to 10²¹ per cm³ that give the coefficient the carriers' own sign, and leave the Fermi level within 0.5 eV of the gap. At 300 and 900 K it is still rising at one of those limits. At 300 K its coefficient is under 100 μV/K in size, so the carriers' own conduction of heat would leave a poor thermoelectric."]}, "run_times": {"this_property": ["r²SCAN+SOC single point with band energies, 2 runs (18 atoms, 48 k-points): 13 s (bands at 38 k-points) and 23 s (bands at 28 k-points) on 16 vCPUs.", "r²SCAN+SOC single point with band energies (18 atoms, 48 k-points, bands at 81 k-points): 94 s on 16 vCPUs (Intel Xeon).", "BoltzTraP2, band interpolation and Boltzmann transport, 3 runs (18 atoms, 19 bands): from 21 s (57 irreducible k-points) to 24 s (109 irreducible k-points) on 4 vCPUs (AMD EPYC), summing to 68 s.", "BoltzTraP2, band interpolation and search for valleys (18 atoms, 19 bands, 34 irreducible k-points): 3 s on 4 vCPUs (AMD EPYC).", "Together these used 39 vCPU-minutes."]}}